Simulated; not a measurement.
{"formula": "InPS4", "space_group": "I-4", "property": "point defect", "of": {"defect": "As on S's site"}, "method": {"name": "HSE06 supercell at one k-point, with the atoms held where r²SCAN left them after a search in PBEsol, and corrected for its size", "program": "VASP 6.6.1, with our DFT code for the band gap and the permittivities, and pydefect 0.10.1 for the correction", "known_error": "Only two deep acceptors' levels were checked, which were 0.06 and 0.13 eV deeper than measured."}, "notes": ["Charges from +1 to −1 were calculated, in a supercell of 48 atoms whose images lie 11.5 Å apart. There, at one mean-value k-point, away from Γ, VASP relaxed ten defect structures with PBEsol, and then, with r²SCAN, the best at each charge that the defect held. A relaxation stops, often at its first step in the second functional, once it is predicted to gain under 4 meV more in the first or 8 meV in the second, and that gain is counted. One that runs out of steps may have up to 50 meV left. The size correction (after Kumagai and Oba) uses a static permittivity of 7.6 to 10.1 by axis.", "Only the nearest neighbours are listed, so longer bonds may be left out.", "The remaining notes are on the crystal's structure and ground state.", "The gap in r²SCAN is typically 20 to 30% too narrow, by our tests."], "caution": "Some of these results are doubtful; see the notes after them.", "values": {"host_band_gap_eV": 3.5, "stable_charges": [1, 0, -1], "transition_levels": [{"charges": "+1/0", "above_valence_band_eV": 0.92, "below_conduction_band_eV": 2.58}, {"charges": "0/-1", "above_valence_band_eV": 1.95, "below_conduction_band_eV": 1.55}]}, "structure": {"cell": {"a": 5.757, "c": 9.043}, "sites": [["In", "2a", 0, 0, 0], ["P", "2c", 0, 0.5, 0.25], ["S", "8g", 0.1953, 0.2688, 0.3693]], "relaxed_in": "r²SCAN", "starting_structure": "a measured one from the Crystallography Open Database"}, "ground_state": {"method": "r²SCAN", "program": "our DFT code", "energy_above_hull_meV_per_atom": 0, "magnetic_order": "none"}, "notes_on_the_results": {"notes": ["VASP then ran HSE06 on three of the defect's structures and on the perfect cell, with the atoms held. Those are the states that were stable in r²SCAN or might become so, and the hybrid hasn't tested any other charge. The valence-band top is the perfect cell's highest level, moved by r²SCAN's step from its k-point to the true top, and the gap of 3.5 eV is HSE06's by our DFT code.", "As the Fermi level rises through the gap, the defect's charge goes from +1 to 0, then −1. (+1/0) lies 0.92 eV above the valence-band top and 2.58 eV below the conduction-band bottom. (0/−1) lies 1.95 eV above the valence-band top and 1.55 eV below the conduction-band bottom.", "Counting from the valence-band top, the study from r²SCAN's energies, in the same gap, has (+1/0) at 0.88 eV; (0/−1) at 1.91 eV.", "At a charge of −1, it has 1 P at 2.22 Å and 1 In at 2.56 Å, where S had 1 P at 2.05 Å and 1 In at 2.50 Å, and lies 0.3 Å off the site. At a charge of 0, with one unpaired electron and 76% of the atoms' spin on one As, it has 1 P at 2.31 Å and 1 In at 2.63 Å, where S had 1 P at 2.05 Å and 1 In at 2.50 Å, and lies 0.3 Å off the site. At a charge of +1, it has 1 P at 2.36 Å, 1 S at 2.40 Å and 1 In at 2.77 Å, where S had 1 P at 2.05 Å and 1 In at 2.50 Å, and lies 0.7 Å off the site, and one S atom has moved 1.2 Å towards the defect's site.", "At a charge of +1 at least one starting structure didn't settle, or rearranged the whole cell, and is left out.", "HSE06 often makes so wide a gap too narrow, by a few tenths of an eV or, in the widest, by over 2 eV, so levels may lie further from one edge or both than is given, and one just inside the true gap may be missed.", "The remaining notes are on the crystal's structure and ground state.", "Learned potentials relaxed some other structures of this formula and put them higher, and DFT didn't calculate them, so one may still be lower."]}, "run_times": {"this_property": ["Our DFT code, r²SCAN single point (6 atoms, 4×4×4 k-mesh): 6 s on 4 vCPUs (AMD EPYC).", "Our DFT code, HSE06 single point with band energies (6 atoms, 4×4×4 k-mesh, bands at 1 k-point): 15 s on 16 vCPUs (AMD EPYC).", "Our DFT code, r²SCAN single point with band energies (6 atoms, 5×5×5 k-mesh, bands at 4 k-points): 7 s on 4 vCPUs (AMD EPYC).", "Our DFT code, r²SCAN DFPT Γ-point phonons, permittivity and Born charges with their ground state (6 atoms, 5×5×5 k-mesh, further k-points of its own for the field's response): 17 s on 16 vCPUs (AMD EPYC).", "pydefect, finite-size charge corrections, 11 runs: 2 s each on 4 vCPUs (AMD EPYC), summing to 22 s.", "Its runs, timed or not, include those on the perfect crystal, and the semilocal search for the defect's structures."]}}